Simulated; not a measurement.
{"formula": "BaCo3O6", "space_group": "C2/m", "property": "Bader charges", "method": {"name": "r²SCAN+U (U = 2.3 eV on Co), with Bader's analysis of the density", "program": "our DFT code", "known_error": "In our tests on over 100 crystals, our DFT code's and VASP's mean charges of an element differed by 0.01 e in the median, and by about 0.3 e at most, in perchlorates, where our DFT code's match a calculation with all the electrons."}, "notes": ["Sites are numbered by element in the order of the structure's list, and are given only where an element's atoms differ by 0.05 e or more.", "A Bader charge is not an oxidation state: in a salt it's usually smaller, and in an alloy it also counts how the atoms share the space.", "Our own script averages the atoms' charges, and gives any maximum of the density on a bond between two like atoms of a non-metal or metalloid to those atoms.", "The remaining notes are on the crystal's structure and ground state.", "In our tests on oxides, the gap in r²SCAN with a U missed measured ones by 0.5 eV on average, and was about as often too wide as too narrow.", "r²SCAN+U can choose the wrong magnetic order, or give one to a crystal that really has none."], "values": {"mean_charges_e": {"Ba": 1.68, "Co": 1.55, "O": -1.05}, "charges_of_unlike_sites_e": {"Co1": 1.66, "Co2": 1.49}, "mean_basin_volumes_Å3": {"Ba": 27.6, "Co": 7.0, "O": 12.7}}, "structure": {"cell": {"a": 4.897, "b": 8.451, "c": 6.326, "beta": 103.55}, "sites": [["Ba", "2a", 0, 0, 0], ["Co", "2d", 0, 0.5, 0.5], ["Co", "4h", 0, 0.1674, 0.5], ["O", "4i", 0.2199, 0, 0.6576], ["O", "8j", 0.2128, 0.3347, 0.6595]], "relaxed_in": "r²SCAN+U (U = 2.3 eV on Co)", "starting_structure": "a guess, made by putting other elements into another crystal's structure, and relaxing or resizing it with learned potentials"}, "ground_state": {"method": "r²SCAN+U", "program": "our DFT code", "energy_above_hull_meV_per_atom": 0, "magnetic_order": "antiferromagnetic"}, "run_times": {"this_property": ["Our DFT code, r²SCAN+U single point with Bader charges (20 atoms, 144 k-points, spin-polarised): 38 s on 16 vCPUs (AMD EPYC)."]}}